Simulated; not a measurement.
{"formula": "Ge3Sb2O9", "space_group": "P6_3/m", "property": "point defect", "of": {"defect": "N on O's site", "site_is_one_of": [["O", "6h", 0.2649, 0.1917, 0.25], ["O", "12i", 0.0976, 0.433, 0.0985]]}, "method": {"name": "r²SCAN+rVV10 supercell at one k-point, searched from several starting structures in PBEsol, corrected for its size, and set against HSE06's band edges", "program": "VASP 6.6.1, with our DFT code for the band edges and the permittivity, and pydefect 0.10.1 for the correction", "known_error": "Twenty-four acceptors' levels were 0.26 eV from measured ones on average, and mostly too deep; formation energies were 0.5 eV off for Schottky and Frenkel pairs, nearly all in halides, and a like calculation of neutral oxygen vacancies was 0.8 eV off."}, "notes": ["Charges from +1 to −1 were calculated, in a supercell of 84 atoms whose images lie 9.5 Å apart. There, at one mean-value k-point, away from Γ, VASP relaxed ten defect structures with PBEsol, and then, with r²SCAN+rVV10, the best at each charge that the defect held. A relaxation stops, often at its first step in the second functional, once it is predicted to gain under 4 meV more in the first or 8 meV in the second, and that gain is counted. One that runs out of steps may have up to 50 meV left. The size correction (after Kumagai and Oba) uses a static permittivity of 6.8 to 9.0 by axis.", "Only the nearest neighbours are listed, so longer bonds may be left out.", "The remaining notes are on the crystal's structure and ground state.", "The gap in r²SCAN+rVV10 is typically 20 to 30% too narrow, by our tests."], "caution": "Some of these results are doubtful; see the notes after them.", "structure": {"cell": {"a": 7.061, "c": 9.54}, "sites": [["Ge", "6h", 0.0815, 0.29, 0.25], ["Sb", "4f", "1/3", "2/3", 0.5184], ["O", "6h", 0.2649, 0.1917, 0.25], ["O", "12i", 0.0976, 0.433, 0.0985]], "relaxed_in": "r²SCAN+rVV10", "starting_structure": "a measured one from the Crystallography Open Database"}, "values": {"stable_charges": null, "transition_levels": null, "formation_energy_with_fermi_level_at_valence_band_top_eV": null, "formation_energy_with_fermi_level_in_mid_gap_eV": null}, "ground_state": {"method": "r²SCAN+rVV10", "program": "our DFT code", "energy_above_hull_meV_per_atom": 54, "magnetic_order": "none"}, "notes_on_the_results": {"notes": ["The band edges are HSE06's, by our DFT code, 4.5 eV apart. Aligned by the mean electrostatic potential, HSE06's valence-band top lies 0.50 eV below r²SCAN+rVV10's, and its conduction-band bottom 0.37 eV above r²SCAN+rVV10's, whose gap is 3.60 eV with the supercell's settings. These values leave out spin–orbit coupling, which narrows the ground state's gap by 0.02 eV. Unless it is said below, a deep level stays put while those edges move, so its depth changes by that edge's shift.", "The defect's levels aren't settled, since at a charge of +1 the whole cell rearranged. Started from the same rearrangement, the perfect supercell gains nothing that matters in PBEsol, so the rearrangement is the defect's own, and reaches too far for this cell.", "The study goes on without counting those runs of the defect, so none of the numbers below is settled. As the Fermi level rises through the gap, the defect's charge goes from 0 to −1. (0/−1) lies 1.34 eV above the valence-band top and 3.13 eV below the conduction-band bottom. A missing state could only deepen the acceptor level.", "At a charge of −1, it has 2 Ge at 1.77 Å, where O had 2 Ge at 1.76 Å. At a charge of 0, with one unpaired electron and 80% of the atoms' spin on one N, it has 2 Ge at 1.86 Å, where O had 2 Ge at 1.76 Å.", "Formation energy, not settled: 2.19 eV with the Fermi level in mid-gap (3.08 eV at the valence-band top and −0.05 eV at the conduction-band bottom), under the conditions of growth that favour the defect most, with chemical potentials, counted from the elements at 0 K, of −1.03 eV for N and −2.42 eV for O, in equilibrium with N₂ gas at 1000 K and 1 bar, elemental Sb and solid Sb₂O₃ from the Materials Project. Where the energy is below zero, the defect would form until it had moved the Fermi level. These energies put the crystal 54 meV per atom above its competing phases of other formulas, so it is taken as level with them, which narrows the chemical potentials' range or fixes them.", "At a charge of 0 the defect can capture an electron from the conduction-band bottom, which frees 3.13 eV. Its luminescence isn't settled, since its levels aren't, so these numbers are only for information. The atoms then move, by 2.4 amu^½ Å in mass-weighted distance, and give 0.99 eV to phonons, so the emission peaks at 2.13 eV. Of that relaxation, 0.31 eV is the correction for the cell's size, mostly for the ions' polarisation beyond it. The motion and its forces are only those within the cell. By the forces that set off that motion, the phonons' mean energy is 66 meV, and so the Huang–Rhys factor is 15. That makes the band 0.60 eV wide at half its height in the cold, and 0.65 eV at 300 K. The two states' parabolas cross 1.1 eV up, which is the classical barrier to capture without light. Any error in HSE06's gap passes into these energies.", "At a charge of +1 at least one starting structure didn't settle, or rearranged the whole cell, and is left out. It didn't settle on every site, so a lower one may have been missed.", "These further numbers aren't settled. Another state at a charge of +1 isn't counted, since the whole cell rearranged. If it is counted, then by r²SCAN+rVV10's own states, at +1, 0 and −1, the uncounted state at a charge of +1 misses being stable by 0.33 eV."]}, "run_times": {"this_property": ["Our DFT code, r²SCAN single point (28 atoms, 48 k-points): 13 s on 4 vCPUs (AMD EPYC).", "Our DFT code, r²SCAN single point (28 atoms, 108 k-points): 10 s on 16 vCPUs (AMD EPYC).", "Our DFT code, r²SCAN single point with band energies, 3 runs (28 atoms, 48 k-points): from 8 s (bands at 14 k-points) to 14 s (bands at 39 k-points) on 16 vCPUs (AMD EPYC), summing to 31 s.", "Our DFT code, HSE06 single point with band energies (28 atoms, 18 k-points, bands at 1 k-point): 85 s on 16 vCPUs (Intel Xeon).", "Our DFT code, r²SCAN single point with band energies (28 atoms, 48 k-points, bands at 4 k-points): 11 s on 4 vCPUs (AMD EPYC).", "Our DFT code, r²SCAN DFPT Γ-point phonons, permittivity and Born charges with their ground state (28 atoms, 48 k-points, further k-points of its own for the field's response): 7 s on one H100 GPU.", "pydefect, finite-size charge corrections, 13 runs: 2 to 3 s each on 4 vCPUs, summing to 32 s.", "Its runs, timed or not, include those on the perfect crystal, and any on an element, but not those behind its hull of competing phases."]}}